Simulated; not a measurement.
{"formula": "Cu4In3AlSe8", "space_group": "P1", "property": "Pockels effect", "method": {"name": "r²SCAN perturbation theory for χ⁽²⁾, the Raman tensors, the Born charges and the vibrations at Γ, in a clamped cell at 0 K and at low optical frequency", "program": "The DFT code, with our own scripts for combining those by Veithen, Gonze and Ghosez's formula", "known_error": "The error of these figures isn't known, since our tests against measurement counted no such run."}, "notes": ["Copper's filled 3d levels lie too high in r²SCAN, which often makes the gap far too narrow, so the electrons' response may be several times too large.", "The remaining notes are on the crystal's structure and ground state.", "r²SCAN puts Cu's and Ag's filled d levels too high, so such a compound's gap is typically 0.6 to 1.1 eV too narrow, and can close."], "caution": "Some of these results are doubtful; see the notes after them.", "values": {"largest_r_pm_per_V": null, "largest_n3r_pm_per_V": null, "largest_n3r_over_the_permittivity_along_the_field_pm_per_V": null}, "structure": {"cell": {"a": 5.749, "b": 7.049, "c": 10.761, "alpha": 90.12, "beta": 74.51, "gamma": 65.94}, "sites": [["Cu", "1a", 0, 0, 0], ["Cu", "1a", 0.1216, 0.1317, 0.6359], ["Cu", "1a", 0.4911, 0.5154, 0.5113], ["Cu", "1a", 0.6203, 0.6337, 0.1257], ["In", "1a", 0.2436, 0.2579, 0.2559], ["In", "1a", 0.3764, 0.3822, 0.8757], ["In", "1a", 0.8658, 0.8826, 0.3855], ["Al", "1a", 0.7485, 0.7571, 0.7556], ["Se", "1a", 0.0646, 0.8212, 0.5824], ["Se", "1a", 0.192, 0.929, 0.1792], ["Se", "1a", 0.3131, 0.0494, 0.815], ["Se", "1a", 0.4141, 0.2142, 0.461], ["Se", "1a", 0.5906, 0.3169, 0.0656], ["Se", "1a", 0.7085, 0.4501, 0.6821], ["Se", "1a", 0.7719, 0.5723, 0.317], ["Se", "1a", 0.912, 0.7076, 0.9435]], "relaxed_in": "r²SCAN", "starting_structure": "a calculated one from the Materials Project"}, "ground_state": {"method": "r²SCAN", "program": "dft", "energy_above_hull_meV_per_atom": 3, "magnetic_order": "none"}, "notes_on_the_results": {"notes": ["This run failed a check, so its figures are only in these notes, as calculated, and aren't given as values. In r²SCAN the least direct gap is only 0.32 eV, under our limit of 0.7 eV, below which a response of third order depends strongly on the gap, and may not be converged.", "The electrons' response keeps r²SCAN's own gap, which is about 0.3 eV on its k-mesh, though a mesh can miss the band edges. The cell is clamped, as above its acoustic resonances, so the part that a piezoelectric strain adds is left out.", "r in pm/V, with its electrons' and its ions' parts in brackets, and x along a and y in the plane of a and b: r₂₁ = +1.87 (+1.22, +0.66), r₆₂ = +1.82 (+1.22, +0.60), r₃₁ = −1.78 (−1.13, −0.65), r₅₃ = −1.73 (−1.13, −0.60), r₆₃ = +1.40 (+0.88, +0.52), r₄₁ = +1.38 (+0.88, +0.51), and the other independent entries are smaller.", "The largest coefficient for any polarisation of the light and direction of the field is 3.04 pm/V, for light polarised at θ = 69° from z and φ = 65° from x, and a field at θ = 67° from z and φ = 61° from x. The clamped permittivity along that field is 12.7.", "Of that coefficient, taken as positive, the electrons give +2.29 pm/V and the ions +0.74. The ions' largest part comes from the vibration at 182 cm⁻¹ (+0.47 pm/V, with its kinetic energy 72% on Se and 25% on Cu).", "The electrons' refractive index n at low frequency is 3.169 for light polarised at θ = 82° from z and φ = −134° from x; 3.174 at θ = 12° from z and φ = −4° from x; 3.176 at θ = 81° from z and φ = 135° from x (x lies along a, and z is normal to a and b). A field E changes the refractive index n by −n³rE/2.", "The product n³r reaches 96.8 pm/V, for about the same light and field as r.", "The ratio of n³r to the clamped permittivity along the field reaches 7.62 pm/V, for about the same light and field as r."]}, "run_times": {"this_property": ["r²SCAN DFPT Raman tensors and χ⁽²⁾ with their ground state (16 atoms, 48 k-points, 192-point k-mesh for the density and further k-points of its own for the field's response): 2.9 h on 16 vCPUs (Intel Xeon).", "r²SCAN DFPT Γ-point phonons, permittivity and Born charges with their ground state (16 atoms, 120 k-points, further k-points of its own for the field's response): 12 min on 16 vCPUs (AMD EPYC).", "Together these used 50 vCPU-hours."]}}